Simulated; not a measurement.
{"material": "BaGeO₃/K₀.₅Na₀.₅TaO₃ on SrTiO₃(001)", "family": "junctions of perovskite oxides", "design": {"substrate": "SrTiO3", "face": "001", "first": "BaGeO3", "second": "K0.5Na0.5TaO3"}, "method": "PAW at 520 eV. Each layer is relaxed in r²SCAN as a strained bulk crystal. Its band edges are those of a dielectric-dependent hybrid, which is PBE0 with its share of exact exchange set once to the inverse of the layer's electronic permittivity in r²SCAN. r²SCAN adds the shifts from a finer k-mesh and from spin–orbit coupling. The potentials at the atoms of an r²SCAN superlattice line up the two layers, whose middles are held while the interfaces relax, and the barriers are the mean of its two interfaces'.", "check_against_measurements": {"summary": "The barrier for holes was compared with five measured junctions (Schafranek et al., 2011; Treske et al., 2015; Baniecki et al., 2017; Kim et al., 2019; Hoffmann et al., 2026), which are too few for a verdict. Two of the five are photoemission values that their authors think 0.3 and 0.4 eV too small, and two more junctions were left out since laboratories disagree. Its mean error was 0.58 eV in a value, more than the measured values' mean size of 0.34 eV, and 0.43 eV in a change between two junctions, which beats predicting no change (0.73 eV) only through one of the five. Two barriers calculated as 1.1 eV were measured as 0.16 and 0.30 eV, and one calculated as −0.54 eV as 0.15 eV. HSE06, which hadn't been chosen beforehand, did better on the same five, with 0.37 eV in a value and 0.16 eV in a change. The barrier for electrons did worse than predicting no change, with a mean error of 1.2 eV on six junctions, whose values were derived from valence offsets and gaps, or from tunnelling fits that their authors call underestimates (Kim et al., 2017 and 2019; Cho et al., 2021). Alloys and the gaps are unchecked.", "properties": {"barrier for holes": {"bar": "missed, with too few cases, an error in a change of 0.43 eV, against a bar of 0.35 and 0.73 for predicting no change, and an error in a value of 0.58 eV, against a bar of 0.17", "least_change_taken_as_resolved": "0.75 eV"}}, "failed": {"barrier for electrons": "an error in a change of 0.83 eV, against a bar of 0.13 and 0.27 for predicting no change"}}, "no_result": "A layer has next to no gap in r²SCAN, so it has no permittivity to set the hybrid by.", "run_times": ["r²SCAN relaxation of a strained layer in the DFT code, 4 runs (20 atoms): 28 to 56 s each on 16 vCPUs (AMD EPYC, Intel Xeon).", "r²SCAN bands and permittivity of a strained layer in the DFT code, with no result: 12 s on 16 vCPUs (Intel Xeon).", "r²SCAN bands and permittivity of a strained layer in the DFT code (20 atoms): 89 s on 16 vCPUs (AMD EPYC).", "r²SCAN relaxation of the superlattice (120 atoms): 225 s on 16 vCPUs (AMD EPYC)."]}